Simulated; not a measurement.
{"formula": "SnGe3O8", "space_group": "Immm", "property": "point defect", "of": {"defect": "interstitial Ge"}, "method": {"name": "DD-RSH-CAM supercell at one k-point, with the atoms relaxed from where r²SCAN left them after a search in PBEsol, and corrected for its size, with r²SCAN's changes of energy in a larger supercell of 252 atoms", "program": "VASP 6.6.1, with our DFT code for the band gap and the permittivities, and pydefect 0.10.1 for the correction", "known_error": "This sort of defect wasn't checked systematically, but donors' levels deeper than 0.1 eV were 0.4 eV from measured ones on average, and anion vacancies' 0.2 eV; those tests had no larger supercell and no relaxation in the hybrid."}, "notes": ["Charges from +4 to 0 were calculated, in a supercell of 96 atoms whose images lie 10.8 Å apart. There, at one mean-value k-point, away from Γ, VASP relaxed 33 defect structures with PBEsol, and then, with r²SCAN, the best at each charge that the defect held. A relaxation stops, often at its first step in the second functional, once it is predicted to gain under 4 meV more in the first or 8 meV in the second, and that gain is counted. One that runs out of steps may have up to 50 meV left. The size correction (after Kumagai and Oba) uses a static permittivity of 10.8 to 19.6 by axis.", "Only its likeliest places were calculated, so a lower one may have been missed. Only the nearest neighbours are listed, so longer bonds may be left out.", "The remaining notes are on the crystal's structure and ground state.", "The gap of an oxide of Zn, Cd, In or tetravalent Sn in r²SCAN is often half the real one."], "caution": "Some of these results are doubtful; see the notes after them.", "structure": {"cell": {"a": 5.914, "b": 6.322, "c": 6.424}, "sites": [["Sn", "2a", 0, 0, 0], ["Ge", "2b", 0, 0.5, 0.5], ["Ge", "4f", 0.2527, 0.5, 0], ["O", "4i", 0, 0, 0.3144], ["O", "4j", 0.5, 0, 0.3107], ["O", "8n", 0.2667, 0.1998, 0]], "relaxed_in": "r²SCAN", "starting_structure": "an ordered model of a disordered alloy, made by putting other elements into a structure from the Materials Project or the Crystallography Open Database and relaxing it with the learned potential PET-OMat"}, "values": {"host_band_gap_eV": 4.66, "stable_charges": [4, 2, 1, 0], "further_charges_may_be_stable": true, "transition_levels": [{"charges": "+4/+2", "above_valence_band_eV": 3.18, "below_conduction_band_eV": 1.48}, {"charges": "+2/+1", "above_valence_band_eV": 4.59, "below_conduction_band_eV": 0.07, "kind": "shallow donor"}, {"charges": "+1/0", "above_valence_band_eV": 4.64, "below_conduction_band_eV": 0.02, "kind": "shallow donor"}]}, "ground_state": {"method": "r²SCAN", "program": "our DFT code", "energy_above_hull_meV_per_atom": 42, "magnetic_order": "none"}, "notes_on_the_results": {"notes": ["VASP then relaxed the perfect cell and six of the defect's structures in DD-RSH-CAM, on the same lattice. The perfect cell's atoms moved by up to 0.01 Å, which gained 0.10 eV, and the defect's structures were given the same moves beforehand. The valence-band top is the perfect cell's highest level, moved by r²SCAN's step from its k-point to the true top. The gap of 4.66 eV is DD-RSH-CAM's by our DFT code on r²SCAN's structure, plus the 0.06 eV by which relaxing widened it at the cell's k-point. These values leave out spin–orbit coupling, which hardly changes the ground state's gap. DD-RSH-CAM's share of exact exchange falls from 100% at short range to 24% at long range, which is the inverse of the crystal's electronic permittivity, and is half way between at 0.3 Å.", "With r²SCAN, VASP also relaxed the states that are stable or nearly so in a larger supercell, of 252 atoms whose images lie 14.1 Å apart, and corrected them likewise. That changed their energies by −0.10 eV at +4, −0.16 eV at +3 and −0.23 eV at +2. DD-RSH-CAM wasn't run in that cell, and its energies at those charges are given the same changes.", "As the Fermi level rises through the gap, the defect's charge goes from +4 to +2, then +1, then 0. (+4/+2) lies 3.18 eV above the valence-band top and 1.48 eV below the conduction-band bottom. It takes more than one electron at once (negative U), and there the charge +3 lies 0.54 eV higher. (+2/+1) is shallow: no deeper state of its electron was found, and a hydrogen-like model with a calculated band mass of 0.25 free-electron masses binds it by roughly 0.068 eV. (+1/0) is shallow: no deeper state of its electron was found, and a hydrogen-like model with a calculated band mass of 0.25 free-electron masses binds it by roughly 0.017 eV. No negative state was found to be stable in the gap.", "Counting from the valence-band top, the study from r²SCAN's energies, in HSE06's gap of 3.3 eV, has (+4/+2) at 2.19 eV; (+2/+1) shallow, about 0.068 eV from the conduction-band bottom by a hydrogen-like model; (+1/0) shallow, about 0.017 eV from the conduction-band bottom by a hydrogen-like model. That puts (+4/+2) 1.09 eV below HSE06's conduction-band bottom.", "At a charge of +2, it has 4 O at 1.79 to 1.99 Å, and one Ge atom has moved 1.1 Å away from it. At a charge of +4, it has 4 O at 1.71 to 1.78 Å, and one Ge atom has moved 1.6 Å away from it.", "In DD-RSH-CAM some of the charge is in a band at a charge of +1, so that state is left out.", "The defect's own relaxation in DD-RSH-CAM gained 0.28 eV at +4, 0.16 eV at +3, 0.15 eV at +2 and 0.09 eV at 0.", "No run was made at a negative charge, since the search stops where PBEsol shows no level of the defect's own for more electrons, so such a state isn't ruled out.", "These further numbers aren't settled. A state at a charge of +1 isn't counted, since some of the charge is in a band. If it is counted, then by DD-RSH-CAM's own states, at +4, +3, +2, +1 and 0, (+2/+1) lies 0.75 eV inside the conduction band. The energy of so spread an electron depends on the cell. At its one k-point, the perfect crystal's lowest empty level lies 1.09 eV above the conduction-band bottom, and the electron gains up to 0.44 eV by exchange with itself.", "A shallow level's depth isn't the hybrid's own, since the model takes its mass and permittivity from the study in r²SCAN. In our tests on nine oxides of Zn, Cd or main-group metals, DD-RSH-CAM's gap was always wider than the measured one, by 0.7 eV on average. So this gap may be too wide, and levels may lie nearer one edge or both than is given."]}, "run_times": {"this_property": ["Our DFT code, r²SCAN DFPT permittivity and Born charges with their ground state (12 atoms, 5×5×5 k-mesh, further k-points of its own for the field's response): 19 s on 16 vCPUs (AMD EPYC).", "Our DFT code, RPA@r²SCAN dielectric matrix at one q-point with its ground state (12 atoms, 4 k-points, 1,078 empty bands, 150 eV screening cutoff): 12 s on 16 vCPUs (AMD EPYC).", "Our DFT code, DD-RSH-CAM single point (12 atoms, 108 k-points): 33 s on 16 vCPUs (AMD EPYC).", "Our DFT code, r²SCAN single point (12 atoms, 72 k-points): 5 s on 4 vCPUs (Intel Xeon 6975P-C).", "Our DFT code, HSE06 single point (12 atoms, 108 k-points): 17 s on 16 vCPUs (AMD EPYC).", "Our DFT code, r²SCAN single point with band energies (12 atoms, 192 k-points, bands at 4 k-points): 6 s on 4 vCPUs (AMD EPYC 9R45).", "Our DFT code, r²SCAN DFPT Γ-point phonons, permittivity and Born charges with their ground state (12 atoms, 5×5×5 k-mesh, further k-points of its own for the field's response): 95 s on 4 vCPUs (Intel Xeon 6975P-C).", "pydefect, finite-size charge corrections, 40 runs: 2 to 4 s each on 4 vCPUs, summing to 1.7 min.", "Its runs, timed or not, include those on the perfect crystal, and the semilocal search for the defect's structures."]}}